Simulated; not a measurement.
{"formula": "Li7TaO6", "space_group": "R3", "property": "point defect", "of": {"defect": "Li on Ta's site"}, "method": {"name": "r²SCAN supercell at one k-point, searched from several starting structures in PBEsol, corrected for its size, and set against HSE06's band edges", "program": "VASP 6.6.1, with our DFT code for the band edges and the permittivity, and pydefect 0.10.1 for the correction", "known_error": "This sort of defect wasn't checked systematically, but donors' levels deeper than 0.1 eV were 0.4 eV from measured ones on average, and anion vacancies' 0.6 eV; formation energies were 0.5 eV off for Schottky and Frenkel pairs, nearly all in halides, and a like calculation of neutral oxygen vacancies was 0.8 eV off."}, "notes": ["Charges from +4 to −4 were calculated, in a supercell of 84 atoms whose images lie 9.7 Å apart. There, at one mean-value k-point, away from Γ, VASP relaxed 34 defect structures with PBEsol, and then, with r²SCAN, the best at each charge that the defect held. A relaxation stops, often at its first step in the second functional, once it is predicted to gain under 4 meV more in the first or 8 meV in the second, and that gain is counted. One that runs out of steps may have up to 50 meV left. The size correction (after Kumagai and Oba) uses a static permittivity of 11.4 to 14.2 by axis.", "The band edges are HSE06's, by our DFT code, 6.1 eV apart. Aligned by the mean electrostatic potential, HSE06's valence-band top lies 0.77 eV below r²SCAN's, and its conduction-band bottom 0.32 eV above r²SCAN's, whose gap is 5.01 eV with the supercell's settings. These values leave out spin–orbit coupling, which narrows the ground state's gap by 0.05 eV. Unless it is said below, a deep level stays put while those edges move, so its depth changes by that edge's shift.", "The remaining notes are on the crystal's structure and ground state.", "In a wide-gap oxide of Ti, V, Nb, Ta, Mo or W, the gap in r²SCAN is typically 0 to 15% below the measured edge of absorption, by our tests."], "caution": "Some of these results are doubtful; see the notes after them.", "structure": {"cell": {"a": 5.516, "c": 14.574}, "sites": [["Li", "3a", 0, 0, 0], ["Li", "9b", 0.0059, 0.3893, 0.4619], ["Li", "9b", 0.0163, 0.7291, 0.564], ["Ta", "3a", 0, 0, 0.3475], ["O", "9b", 0.0487, 0.6766, 0.0949], ["O", "9b", 0.0555, 0.3539, 0.932]], "relaxed_in": "r²SCAN", "starting_structure": "a calculated one from the Materials Project"}, "values": {"stable_charges": null, "transition_levels": null, "formation_energy_with_fermi_level_at_valence_band_top_eV": null, "formation_energy_with_fermi_level_in_mid_gap_eV": null}, "ground_state": {"method": "r²SCAN", "program": "our DFT code", "energy_above_hull_meV_per_atom": 35, "magnetic_order": "none"}, "notes_on_the_results": {"notes": ["The defect's levels aren't settled, since at a charge of +4 a run didn't finish or didn't settle.", "The study goes on without counting those runs of the defect, so none of the numbers below is settled. As the Fermi level rises through the gap, the defect's charge goes from +1 to 0, then −1, then −2, then −3, then −4. (+1/0) lies 1.03 eV above the valence-band top and 5.07 eV below the conduction-band bottom. (0/−1) lies 1.84 eV above the valence-band top and 4.25 eV below the conduction-band bottom. (−1/−2) lies 2.02 eV above the valence-band top and 4.08 eV below the conduction-band bottom. (−2/−3) isn't settled: it comes out 2.11 eV above the valence-band top and 3.99 eV below the conduction-band bottom, but would move towards the trapped hole's level by as much as that one is too deep. The crossing (−2/−4) doesn't depend on that, and lies 2.92 eV above the valence-band top. (−3/−4) lies 3.74 eV above the valence-band top and 2.36 eV below the conduction-band bottom: its hole traps itself on a pair of O that were 2.74 Å apart. That comes from the closed shell's own orbital, counted from the band edge, which avoids the self-interaction that spreads such a carrier. This level moves with that edge, so HSE06's shift is no part of its depth.", "At a charge of −4, it has 6 O at 1.95 to 2.38 Å and 6 Li at 2.11 to 2.24 Å, where Ta had 6 O at 1.98 to 2.03 Å, and 6 Li atoms have moved 0.8 to 0.9 Å off their sites. At a charge of −2, with two unpaired electrons and 87% of the atoms' spin on four O, it has 6 O at 2.01 to 2.16 Å and 6 Li at 2.12 to 2.32 Å, where Ta had 6 O at 1.98 to 2.03 Å, and 6 Li atoms have moved 0.7 to 0.9 Å off their sites. At a charge of −1, with one unpaired electron and 82% of the atoms' spin on two O, it has 6 O at 1.90 to 2.32 Å and 2 Li at 2.21 to 2.30 Å, where Ta had 6 O at 1.98 to 2.03 Å, and lies 0.4 Å off the site, and one O atom has moved 1.5 Å off its site. At a charge of 0, it has 6 O at 1.89 to 2.29 Å and 3 Li at 2.22 to 2.28 Å, where Ta had 6 O at 1.98 to 2.03 Å, and lies 0.5 Å off the site, and one O atom has moved 1.7 Å off its site. At a charge of +1, with one unpaired electron and 76% of the atoms' spin on four O, it has 6 O at 1.88 to 2.12 Å and 1 Li at 2.27 Å, where Ta had 6 O at 1.98 to 2.03 Å, and lies 0.3 Å off the site, and one O atom has moved 1.5 Å off its site. At a charge of −3 the defect has the trapped hole. It is shared by two O, which close from 2.74 to 2.41 Å and hold 43% of its orbital each.", "Formation energy, not settled: 0.93 eV with the Fermi level in mid-gap (3.07 eV at the valence-band top and −10.58 eV at the conduction-band bottom), under the conditions of growth that favour the defect most, with chemical potentials, counted from the elements at 0 K, of −2.42 eV for Li and −10.21 eV for Ta, in equilibrium with O₂ gas at 1000 K and 1 bar and solid Li₂O from the Materials Project. Under the conditions that favour it least, it costs 8.17 eV more. Where the energy is below zero, the defect would form until it had moved the Fermi level. These energies put the crystal 35 meV per atom above its competing phases of other formulas, so it is taken as level with them, which narrows the chemical potentials' range or fixes them.", "At a charge of −3 the defect can capture an electron from the conduction-band bottom, which frees 2.36 eV. Its luminescence isn't settled, since its levels aren't, so these numbers are only for information. The atoms then move, by 1.6 amu^½ Å in mass-weighted distance, and give 1.16 eV to phonons, so the emission peaks at 1.20 eV. Of that relaxation, 0.36 eV is the correction for the cell's size, mostly for the ions' polarisation beyond it. The motion and its forces are only those within the cell. By the forces that set off that motion, the phonons' mean energy is 74 meV, and so the Huang–Rhys factor is 16. That makes the band 0.69 eV wide at half its height in the cold, and 0.73 eV at 300 K. The two states' parabolas cross 0.31 eV up, which is the classical barrier to capture without light. Any error in HSE06's gap passes into these energies.", "At a charge of +4 at least one starting structure didn't settle, or rearranged the whole cell, and is left out.", "These further numbers aren't settled. A state at a charge of +2 isn't counted, since this method can't put a further, loosely held hole on the same footing as the trapped first one. If it is counted, then by r²SCAN's own states, at +4, +3, +2, +1, 0, −1, −2, −3 and −4, without the trapped one, (+2/+1) lies 0.27 eV above the valence-band top.", "Each charge's spin was chosen in PBEsol, at a k-point that splits degenerate levels, so a higher one may be the true one. This Li has no valence electron left to give once the defect's charge is −4, so at 0 the further holes are on the host's atoms, some of which may have formed a new bond. Only the nearest neighbours are listed, so longer bonds may be left out."]}, "run_times": {"this_property": ["Our DFT code, HSE06 single point with band energies (14 atoms, 50 k-points, bands at 4 k-points): 29 s on 16 vCPUs (AMD EPYC).", "Our DFT code, r²SCAN single point with band energies (14 atoms, 196 k-points, bands at 4 k-points): 10 s on 4 vCPUs (AMD EPYC).", "Our DFT code, r²SCAN DFPT Γ-point phonons, permittivity and Born charges with their ground state (14 atoms, 4×4×4 k-mesh, further k-points of its own for the field's response): 13 s on 16 vCPUs (AMD EPYC).", "pydefect, finite-size charge corrections, 44 runs: 2 to 4 s each on 4 vCPUs, summing to 2.0 min.", "Its runs, timed or not, include those on the perfect crystal, and any on an element, but not those behind its hull of competing phases."]}}